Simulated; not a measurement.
{"material": "GaN with B on 8.33% of the cation sites, stress-free", "series": ["GaN with 4 X on cation sites, in a cell of 48 formula units, stress-free: the element X changes", "Wurtzites with 4 B on cation sites, in a cell of 48 formula units, stress-free: the host changes", "GaN with n B on cation sites, in a cell of 48 formula units, stress-free: the number n changes"], "method": "Plane-wave PAW DFT in our DFT code, with static nuclei, in a neutral periodic cell of 48 formula units, Ga44B4N48. Structures were searched with the learned potential PET-MAD, which also proposed the steps, and relaxed on r²SCAN+rVV10's forces at the k-point (¼, ¼, ¼). Values in r²SCAN, PBEsol and LDA are each relaxed again in that functional, on its own lattice, and HSE06's are single points on the r²SCAN+rVV10 structures. Energies, gaps and charges are taken on four k-points that include Γ, after a search for lower electronic states, which also tries spin in the main method, and in the others if the gap is narrow. A gap is between the last filled and the first empty level there, a defect's included. The smooth cutoff is centred at 570 eV, or 510 eV in HSE06. The cell's size and c/a are free, and it keeps its hexagonal shape. The cations are in one fixed quasi-random arrangement. Coordinations are Hoppe's effective ones, with their weighted bond lengths. The dopants' and vacancies' sites aren't searched again in the reversed state, so it can differ in energy. Uniform reversal is a climbing elastic band on which the columns of atoms along c are held in step. The atoms are otherwise free. A barrier is its top over the starting state. That top wasn't tested for a second unstable direction, so a lower way may lie beside it. The polarisation is half the charge that a reversal moves along c, by Berry phases. Those phases, and the images' and the reversed state's energies, are at (¼, ¼, ¼). The steepest slope is the field along c at which the band's own path would run downhill throughout. Nothing is relaxed in a field, so it only estimates the intrinsic coercive field. Real films switch by nuclei and moving walls, at lower fields. The free path holds no atoms, and its barrier depends on the cell's size. It was searched with PET-MAD, on which its way between the saddles rests. The other methods have only the saddle that is highest in the main one.", "known_errors": ["The checks against measurements give mean differences, for r²SCAN+rVV10 unless another method is named. Our marks were set beforehand. A value's is in brackets, and changes between compositions or stresses have to be within 50% of their size, with 80% going the right way.", "The polarisation, against the remanent one of AlScN, AlBN, AlYN, AlGdN, GaScN and ZnMgO films: 7% off on 15 values (mark 10%); the changes are 37% off; 6 of 6 go the right way. This met our marks.", "The steepest slope of a uniform reversal's energy against its polarisation, in stress-free cells, against alloy films' coercive fields: 4.0 times as large on 9 values (mark 50%). This missed our marks. In clamped AlScN it's 6 times. Films switch by nuclei and moving walls.", "That slope's relative changes, against those of coercive fields: the changes are 39% off; 12 of 14 go the right way. This met our marks.", "Barriers have no measured values. Other dopants weren't checked, nor the effects of vacancies.", "VASP's r²SCAN+rVV10 differs by 1% on 6 barriers (of 228 meV per formula unit on average).", "In undoped crystals, on 24 barriers (of 409 meV per formula unit on average), the differences from the RPA are 3% for r²SCAN+rVV10, 4% for r²SCAN, 8% for PBEsol, 4% for LDA and 2% for HSE06.", "The free path is searched twice, the second time harder, and the lower sound one is kept. ", "Our DFT code warns that the Berry phases' mesh is coarse, but 2×2×4 k-points changed 7 polarisations by 0.2% at most.", "Another quasi-random arrangement of the dopants changed 12 uniform barriers by 4% on average, and 19 meV per formula unit at most."], "starting_state": {"r²SCAN+rVV10": {"a_A": 3.125, "c_A": 5.093, "c_over_a": 1.63, "mean_u": 0.377, "least_and_most_buckling_of_a_column_A": [0.56, 0.77], "volume_per_cation_site_A3": 21.54, "by_element": {"Ga": {"coordination": 4.0, "bond_A": 1.938, "bader_charge_e": 1.66}, "B": {"coordination": 3.9, "bond_A": 1.65, "bader_charge_e": 2.2}, "N": {"coordination": 3.7, "bond_A": 1.889, "bader_charge_e": -1.71}}}, "gap_eV": {"r²SCAN+rVV10": 2.58, "HSE06": 3.49}}, "uniform_reversal": {"by the layered hexagonal structure": {"motion": "Each buckled layer flattens, and buckles the other way.", "barrier_meV_per_formula_unit": {"r²SCAN+rVV10": 437.5, "r²SCAN": 433.1, "PBEsol": 423.4, "LDA": 445.3, "HSE06": 432.1}, "polarisation_uC_per_cm2": {"r²SCAN+rVV10": 138.3, "r²SCAN": 137.6, "PBEsol": 137.9, "LDA": 140.8}, "steepest_slope_as_a_field_there_and_back_MV_per_cm": {"r²SCAN+rVV10": [37.7, 38.0], "r²SCAN": [37.2, 37.5], "PBEsol": [36.5, 36.8], "LDA": [38.7, 39.0]}, "reversed_state's_energy_meV_per_formula_unit": {"r²SCAN+rVV10": -0.1, "r²SCAN": -0.1, "PBEsol": 0.0, "LDA": 0.0}, "r²SCAN+rVV10": {"anions'_mean_travel_against_the_cations_A": 1.253, "effective_charge_of_an_anion_over_that_travel_e": -2.97, "images": {"charge_switched_uC_per_cm2": [0.0, 4.6, 16.1, 35.9, 64.5, 99.5, 138.8, 178.5, 214.6, 243.3, 262.4, 272.3, 276.5], "energy_meV_per_formula_unit": [0.0, 10.2, 55.7, 153.1, 287.4, 398.1, 438.7, 396.3, 277.5, 139.0, 47.1, 9.0, -0.1], "largest_force_left_eV_per_A": 0.03}}, "top": {"r²SCAN+rVV10": {"a_A": 3.21, "c_A": 4.932, "c_over_a": 1.537, "mean_u": 0.5004, "least_and_most_buckling_of_a_column_A": [-0.02, 0.01], "volume_per_cation_site_A3": 22.0, "by_element": {"Ga": {"coordination": 3.4, "bond_A": 1.914, "bader_charge_e": 1.69}, "B": {"coordination": 3.0, "bond_A": 1.51, "bader_charge_e": 2.27}, "N": {"coordination": 2.8, "bond_A": 1.81, "bader_charge_e": -1.74}}}, "gap_eV": {"r²SCAN+rVV10": 2.33, "HSE06": 3.19}}}}, "lowest_free_path_found": {"search": "PET-MAD relaxed 10 paths, towards 1 reversed state. The one that was kept, by its r²SCAN+rVV10 top, began as the route by the layered hexagonal structure, taken by single columns. It has 24 high summits in PET-MAD, of which r²SCAN+rVV10 refined 1.", "barrier_meV_per_formula_unit": {"r²SCAN+rVV10": 116.5, "r²SCAN": 109.4, "PBEsol": 109.7, "LDA": 118.1, "HSE06": 105.3}, "r²SCAN+rVV10": {"barrier_eV_per_cell": 5.59, "barrier_over_the_lowest_uniform_one": 0.27, "columns_at_the_top": {"under a fifth of the way": 6, "on their way": 1, "over four fifths of the way": 17}}, "top": {"r²SCAN+rVV10": {"a_A": 3.137, "c_A": 5.194, "c_over_a": 1.656, "mean_u": 0.5567, "least_and_most_buckling_of_a_column_A": [-0.76, 0.8], "volume_per_cation_site_A3": 22.14, "by_element": {"Ga": {"coordination": 3.9, "bond_A": 1.935, "bader_charge_e": 1.67}, "B": {"coordination": 3.9, "bond_A": 1.641, "bader_charge_e": 2.21}, "N": {"coordination": 3.6, "bond_A": 1.883, "bader_charge_e": -1.71}}}, "gap_eV": {"r²SCAN+rVV10": 2.4, "HSE06": 3.29}}}, "changes": {"from": "GaN, stress-free", "the barrier to uniform reversal by the layered hexagonal structure, in meV per formula unit": {"r²SCAN+rVV10": -52.7, "r²SCAN": -62.3, "PBEsol": -44.7, "LDA": -41.7, "HSE06": -57.6, "methods_agree_on_the_sign": "yes"}, "the barrier on the lowest free path found, in meV per formula unit": {"r²SCAN+rVV10": -9.7, "r²SCAN": -10.6, "PBEsol": -8.8, "LDA": -8.5, "HSE06": -11.1, "methods_agree_on_the_sign": "yes"}, "the polarisation that reverses by the layered hexagonal structure, in μC/cm²": {"r²SCAN+rVV10": 4.1, "r²SCAN": 4.1, "PBEsol": 4.2, "LDA": 4.2, "methods_agree_on_the_sign": "yes"}}, "r²SCAN+rVV10_structure_at_the_top_by_the_layered_hexagonal_structure": {"cell_A": [[9.629, 0.0, 0.0], [0.0, 11.118, 0.0], [0.0, 0.0, 9.863]], "fractional_positions": {"Ga": "0.9982 0.9986 0.9706; 0.1636 0.2506 0.9668; 0.9959 0.1677 0.2363; 0.1675 0.4159 0.2201; 0.0114 0.9982 0.4671; 0.1804 0.2466 0.4703; 0.0019 0.1661 0.7026; 0.1820 0.4180 0.7125; 0.9999 0.5004 0.9671; 0.1660 0.7482 0.9746; 0.9911 0.6673 0.2339; 0.1701 0.9174 0.2174; 0.0112 0.5018 0.4708; 0.1810 0.7483 0.4622; 0.0048 0.6686 0.7059; 0.1756 0.9167 0.7189; 0.3343 0.0000 0.9697; 0.5041 0.2534 0.9893; 0.3341 0.1607 0.2117; 0.4988 0.4294 0.2200; 0.4844 0.2522 0.4530; 0.3405 0.1752 0.7295; 0.3384 0.4956 0.9726; 0.5042 0.7478 0.9525; 0.3444 0.6649 0.2113; 0.5043 0.9067 0.2097; 0.4885 0.7483 0.4848; 0.3384 0.6527 0.7243; 0.4968 0.9214 0.7275; 0.6706 0.0013 0.9690; 0.8339 0.2512 0.9650; 0.6671 0.1677 0.2315; 0.8250 0.4286 0.2349; 0.6495 0.0017 0.4695; 0.8302 0.2539 0.4729; 0.6587 0.1782 0.7065; 0.8253 0.4182 0.7033; 0.6680 0.5005 0.9663; 0.8323 0.7490 0.9559; 0.8259 0.9068 0.2390; 0.6442 0.5024 0.4751; 0.8270 0.7473 0.4830; 0.6599 0.6594 0.7157; 0.8315 0.9197 0.7009", "B": "0.3347 0.9964 0.4685; 0.4994 0.4141 0.7250; 0.3340 0.4981 0.4606; 0.6669 0.6679 0.2236", "N": "0.9976 0.9947 0.2383; 0.1691 0.2483 0.2383; 0.0003 0.1713 0.4645; 0.2006 0.4276 0.4778; 0.0043 0.9975 0.6997; 0.1698 0.2499 0.6992; 0.0000 0.1648 0.9748; 0.1640 0.4161 0.9559; 0.0011 0.4977 0.2406; 0.1720 0.7493 0.2340; 0.0011 0.6744 0.4567; 0.2000 0.9267 0.4717; 0.0038 0.4999 0.6976; 0.1755 0.7460 0.7032; 0.9990 0.6660 0.9835; 0.1625 0.9138 0.9649; 0.3379 0.9941 0.1842; 0.4992 0.2527 0.2299; 0.3360 0.1330 0.4679; 0.4661 0.4281 0.4387; 0.3356 0.0083 0.7545; 0.4968 0.2799 0.7121; 0.3343 0.1736 0.9739; 0.5096 0.4173 0.0039; 0.3257 0.5017 0.1883; 0.5289 0.7349 0.2247; 0.3352 0.6339 0.4703; 0.4668 0.9237 0.4653; 0.3660 0.4831 0.7486; 0.4929 0.7543 0.7129; 0.3348 0.6680 0.9667; 0.5074 0.9135 0.9721; 0.6639 0.0005 0.2364; 0.8292 0.2583 0.2207; 0.6585 0.1740 0.4764; 0.8254 0.4240 0.4754; 0.6623 0.0058 0.7026; 0.8352 0.2501 0.7176; 0.6659 0.1669 0.9621; 0.8343 0.4187 0.9633; 0.6659 0.5327 0.2297; 0.8024 0.7352 0.2216; 0.6594 0.6677 0.5074; 0.8289 0.9172 0.4676; 0.6350 0.4808 0.7111; 0.8360 0.7499 0.7177; 0.6680 0.6631 0.9314; 0.8334 0.9154 0.9728"}}, "run_times": ["one route's r²SCAN+rVV10 relaxations and elastic bands in our DFT code, with starts and steps from PET-MAD (96 atoms): 771 s on 4 vCPUs (AMD EPYC).", "a search for paths with PET-MAD, and its r²SCAN+rVV10 saddles in our DFT code (96 atoms): 2,272 s on 8 vCPUs (AMD EPYC).", "a search for paths with PET-MAD, and its r²SCAN+rVV10 saddles in our DFT code (96 atoms): 3,377 s on 16 vCPUs (AMD EPYC).", "r²SCAN+rVV10 single points in our DFT code, with a search for lower electronic states and Bader charges (96 atoms): 305 s on 16 vCPUs (AMD EPYC).", "the phases, bands and saddle relaxed again in r²SCAN, in our DFT code, with steps from PET-MAD (96 atoms): 664 s on 8 vCPUs (AMD EPYC).", "r²SCAN single points in our DFT code, with a search for lower electronic states (96 atoms): 70 s on 16 vCPUs (AMD EPYC).", "the phases, bands and saddle relaxed again in PBEsol, in our DFT code, with steps from PET-MAD (96 atoms): 288 s on 8 vCPUs (AMD EPYC).", "PBEsol single points in our DFT code, with a search for lower electronic states (96 atoms): 65 s on 16 vCPUs (Intel Xeon).", "the phases, bands and saddle relaxed again in LDA, in our DFT code, with steps from PET-MAD (96 atoms): 326 s on 8 vCPUs (AMD EPYC).", "LDA single points in our DFT code, with a search for lower electronic states (96 atoms): 28 s on 16 vCPUs (AMD EPYC).", "HSE06 single points in our DFT code, with a search for lower electronic states (96 atoms): 37 s on one H200.", "r²SCAN+rVV10 single points in our DFT code, with a search for lower electronic states and Berry phases (96 atoms): 150 s on 8 vCPUs (AMD EPYC).", "r²SCAN single points in our DFT code, with a search for lower electronic states and Berry phases (96 atoms): 72 s on 16 vCPUs (AMD EPYC).", "PBEsol single points in our DFT code, with a search for lower electronic states and Berry phases (96 atoms): 57 s on 16 vCPUs (AMD EPYC).", "LDA single points in our DFT code, with a search for lower electronic states and Berry phases (96 atoms): 55 s on 16 vCPUs (AMD EPYC)."]}